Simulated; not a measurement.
{"formula": "Ti4CuC3", "space_group": "P6_3/mmc", "property": "electric field gradients and quadrupole couplings", "method": {"name": "r²SCAN", "program": "dft", "known_error": "In our tests on 74 crystals, none a known magnet or with a U, 83 quadrupole couplings lay typically 10% from the measured ones, but small ones can be far off, and in four salts with nearly degenerate d orbitals Fe's Mössbauer splittings were mostly 1.6 to 3 times too large."}, "notes": ["The gradients are for atoms at rest. Vzz is the tensor's principal value of largest size. A coupling is the size of eQVzz/h, for the isotope's tabulated quadrupole moment Q (Stone, IAEA, INDC(NDS)-0833, 2021). A site's number counts its element's sites in the structure's order.", "The gradients are those of the magnetic state, whose order, uneven filling of the orbitals or slight distortion can give a site a gradient or an asymmetry that the structure's symmetry forbids. Where it makes a site's atoms differ, the largest is given. An NQR line leaves out the hyperfine field of that order, which would split it."], "caution": "The crystal's structure or ground state is in some doubt; see the notes after the results.", "values": {"sites": {"Ti1": {"Vzz_1e21_V_per_m2": 3.39, "asymmetry": 0.0, "isotope": "49Ti", "quadrupole_coupling_size_MHz": 20.2, "highest_NQR_line_MHz": 4.34}, "Ti2": {"Vzz_1e21_V_per_m2": -0.06, "asymmetry": 0.0, "isotope": "49Ti", "quadrupole_coupling_size_MHz": 0.351, "highest_NQR_line_MHz": 0.075}, "Cu": {"Vzz_1e21_V_per_m2": -2.6, "asymmetry": 0.0, "Vzz_axis": "along c", "isotope": "63Cu", "quadrupole_coupling_size_MHz": 13.8, "highest_NQR_line_MHz": 6.92}, "C1": {"Vzz_1e21_V_per_m2": 0.42, "asymmetry": 0.0}, "C2": {"Vzz_1e21_V_per_m2": 0.37, "asymmetry": 0.0}}}, "structure": {"cell": {"a": 3.069, "c": 22.631}, "sites": [["Ti", "4e", 0, 0, 0.1605], ["Ti", "4f", "1/3", "2/3", 0.0532], ["Cu", "2c", "1/3", "2/3", 0.25], ["C", "2a", 0, 0, 0], ["C", "4f", "1/3", "2/3", 0.6126]], "relaxed_in": "r²SCAN", "starting_structure": "a calculated one from the Open Quantum Materials Database"}, "ground_state": {"method": "r²SCAN", "program": "dft", "energy_above_hull_meV_per_atom": 83, "magnetic_order": "ferromagnetic", "kind_of_order_is_decided_in_this_method": false}, "notes_on_the_results": {"notes": ["By Löwdin's projections, Cu's d orbitals hold 9.69 electrons, and dxy + dx²−y² − (dxz + dyz)/2 − dz² is +0.03, with z along the axis of Vzz. These counts move charge from anions to cations, so they compare only between sites with like neighbours, and to about 0.03 electron. A positive imbalance makes Vzz more positive, but uneven p orbitals, which aren't counted, often outweigh it.", "At Ti1, Ti2, C1 and C2, a coarser mesh of k-points may change the gradient by up to a quarter, or by 0.04 × 10²¹ V/m² where it is small.", "The remaining notes are on the crystal's structure and ground state.", "The magnetic order is undecided, since the lowest states are too close to rank with confidence. DFT often gives a metal weak moments that the real one lacks, so this one's may not be real."]}, "run_times": {"this_property": ["r²SCAN single point with electric field gradients, 2 runs (16 atoms, spin-polarised): 17 s (768 k-points) and 32 s (1,323 k-points) on 16 vCPUs (AMD EPYC).", "r²SCAN single point (16 atoms, 768 k-points, spin-polarised): 24 s on 16 vCPUs (AMD EPYC).", "Together these used 19 vCPU-minutes."]}}